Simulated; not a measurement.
{"formula": "TaO2", "space_group": "Pbca", "property": "Seebeck coefficient against doping and temperature", "of": {"carriers": "electrons"}, "method": {"name": "Boltzmann equation at a constant relaxation time, on r²SCAN's bands with spin–orbit coupling", "program": "The DFT code and BoltzTraP2 26.3.1", "known_error": "In our tests on six undoped semimetals at 300 K, it had the wrong sign in four, and missed the measured coefficients by 9 to 177 μV/K. In later tests with the DFT code on ScAs and WSi₂, whose bands overlap by over 1 eV, it had the right signs, and missed their small coefficients by up to 7 μV/K. In our tests on 18 doped crystals with gaps under 1 eV in r²SCAN, it missed 76 measured coefficients by 24 μV/K in the median, and nine in ten by under 100. Our checks add no k-points between the lines that a note describes, so a value can occasionally be off by several times what they show, above all where many bands cross near an edge, as in a supercell."}, "notes": ["Each mass is that of one parabolic band with as many electrons and the same conductivity or Seebeck coefficient. Those are of the electrons alone, and count the undoped crystal's own among them.", "The values without an axis are for grains of all orientations side by side.", "While one sign of carrier conducts, the coefficient depends on how the relaxation time changes with energy, and not on its length. The second set of values has scattering in proportion to the density of states, which in doped crystals missed measurements by more, nearly always falling short, and sometimes had the wrong sign. Among undoped semimetals it had the measured sign in CoSi, NbP, NbAs, TaAs and ScAs, but on r²SCAN's bands not in Fe₂VAl.", "Doping only moves the Fermi level in the static crystal's bands, which is crude at 10²¹ per cm³. Phonon drag and polarons are left out, and whether the crystal can be so doped or so heated isn't calculated."], "caution": "Some of these results are doubtful; see the notes after them.", "structure": {"cell": {"a": 5.293, "b": 9.224, "c": 5.696}, "sites": [["Ta", "8c", 0.0934, 0.1207, 0.111], ["O", "8c", 0.0707, 0.7417, 0.1083], ["O", "8c", 0.2543, 0.5027, 0.3606]], "relaxed_in": "r²SCAN", "starting_structure": "a guess, made by putting other elements into another crystal's structure, and relaxing or resizing it with learned potentials"}, "values": {"net_doping_per_cm3": [1e+18, 1e+19, 1e+20, 1e+21], "seebeck_coefficient_microvolt_per_K": {"300 K": [-31, -38, -67, -23], "600 K": [-38, -41, -60, -46], "900 K": [-48, -49, -60, -65]}, "seebeck_coefficient_with_scattering_by_density_of_states_microvolt_per_K": {"300 K": [-72, -70, -51, -10], "600 K": [-78, -77, -69, -22], "900 K": [-79, -79, -74, -34]}, "seebeck_coefficient_by_axis_microvolt_per_K": {"a": {"300 K": [20, 12, -42, -26], "600 K": [29, 25, -13, -51], "900 K": [18, 16, -5, -69]}, "b": {"300 K": [-11, -19, -56, -19], "600 K": [-6, -8, -31, -39], "900 K": [-13, -15, -27, -55]}, "c": {"300 K": [-92, -94, -91, -24], "600 K": [-106, -107, -106, -48], "900 K": [-110, -110, -109, -70]}}, "conductivity_over_relaxation_time_1e18_per_ohm_m_s": {"300 K": [3.8, 3.9, 5.8, 35], "600 K": [8.7, 8.8, 9.8, 35], "900 K": [14, 14, 15, 35]}, "conductivity_over_relaxation_time_by_axis_1e18_per_ohm_m_s": {"a": {"300 K": [2.3, 2.3, 2.8, 17], "600 K": [4.7, 4.7, 4.9, 17], "900 K": [7.7, 7.8, 7.9, 17]}, "b": {"300 K": [5.4, 5.5, 7.8, 34], "600 K": [11, 11, 12, 34], "900 K": [17, 17, 17, 34]}, "c": {"300 K": [3.7, 3.9, 6.9, 55], "600 K": [10, 10, 12, 55], "900 K": [18, 18, 20, 55]}}, "undoped_seebeck_coefficient_microvolt_per_K": {"300 K": -30, "600 K": -38, "900 K": -48}, "undoped_seebeck_coefficient_with_scattering_by_density_of_states_microvolt_per_K": {"300 K": -72, "600 K": -78, "900 K": -79}, "undoped_seebeck_coefficient_by_axis_microvolt_per_K": {"a": {"300 K": 21, "600 K": 29, "900 K": 18}, "b": {"300 K": -10, "600 K": -5, "900 K": -13}, "c": {"300 K": -91, "600 K": -106, "900 K": -109}}, "undoped_conductivity_over_relaxation_time_1e18_per_ohm_m_s": {"300 K": 3.8, "600 K": 8.7, "900 K": 14}, "undoped_conductivity_over_relaxation_time_by_axis_1e18_per_ohm_m_s": {"a": {"300 K": 2.3, "600 K": 4.7, "900 K": 7.7}, "b": {"300 K": 5.4, "600 K": 11, "900 K": 17}, "c": {"300 K": 3.7, "600 K": 10, "900 K": 18}}, "undoped_carriers_of_each_sign_per_cm3": {"300 K": 5.3e+19, "600 K": 1.6e+20, "900 K": 2.9e+20}, "fermi_level_above_the_conduction_band_bottom_eV": {"300 K": [0.07, 0.07, 0.11, 0.45], "600 K": [0.13, 0.13, 0.15, 0.44], "900 K": [0.18, 0.18, 0.2, 0.43]}, "conductivity_mass_in_electron_masses": {"300 K": [0.49, 0.49, 0.55, 0.79], "600 K": [0.61, 0.62, 0.63, 0.8], "900 K": [0.69, 0.69, 0.7, 0.81]}, "seebeck_mass_in_electron_masses": {"300 K": [0.64, 0.64, 0.65, 0.76], "600 K": [0.68, 0.68, 0.69, 0.77], "900 K": [0.72, 0.72, 0.72, 0.77]}, "highest_power_factor_over_relaxation_time_1e10_W_per_m_K2_s": {"300 K": 2.9, "600 K": 8.4, "900 K": 15}, "doping_at_that_power_factor_per_cm3": {"300 K": 2e+20, "600 K": 5e+20, "900 K": 9e+20}, "seebeck_coefficient_at_that_power_factor_microvolt_per_K": {"300 K": -60, "600 K": -65, "900 K": -69}, "overlap_of_these_bands_eV": 0.06}, "ground_state": {"method": "r²SCAN", "program": "dft", "energy_above_hull_meV_per_atom": 50, "magnetic_order": "none"}, "notes_on_the_results": {"notes": ["The undoped crystal's own electrons and holes change the coefficient by 10 μV/K or more up to 10²⁰ per cm³ at 300 K, up to 10²⁰ at 600 K and up to 10²⁰ at 900 K, and the second set's often at heavier doping and lower temperature too. Those values hang on the overlap, and on giving electrons and holes the same relaxation time. r²SCAN can close a real gap.", "The bands have an overlap of 0.06 eV, against an overlap of 0.06 eV without spin–orbit coupling. A narrow gap or an overlap can change much with the method, and these results with it.", "Within 0.3 eV of their bottom, the conduction bands have minima at a point near k = (0.11, 0, 0) (2 valleys). Here k is in the reciprocal axes of the conventional cell. Valleys with a barrier of under 15 meV between them count as one. Where two bands cross, the interpolation can make the crossing look like a valley.", "The sums count the calculated bands' states within 1.2 eV of the band edges, with BoltzTraP2's limit on the Fermi function's argument (fd._FD_XMAX) set to 60. For the second set, our script finds the mean squared velocity at each energy in bins of 0.005 meV, on up to eight randomly shifted k-meshes.", "BoltzTraP2 interpolated the bands from 666 k-points that symmetry leaves distinct, and misses further points near the edges by about 1 meV. The crystal's lattice planes lie up to 9.2 Å apart, so each k-point near a band edge was put on a line of 12 across the zone, at right angles to those planes. As a check, the sums were repeated with lines of half as many, and with a Fourier series that is smoother from one line to the next, and on a coarser mesh of the interpolated bands, each time with other random shifts. That changes the given tables of Seebeck coefficients and conductivities by 4% or less, with a coefficient's size taken as at least 86 μV/K and at most 500.", "If the real crystal has a gap, even HSE06 may leave it too narrow or closed, since the structure was relaxed without one, which can move the bonds that set it.", "The undoped values hang on the overlap, and the coefficient above all on the assumption that electrons and holes have the same relaxation time.", "The highest power factor is sought among the dopings of 10¹⁷ to 10²¹ per cm³ that give the coefficient the carriers' own sign, and leave the Fermi level within 0.5 eV of the overlap. At 300, 600 and 900 K its coefficient is under 100 μV/K in size, so the carriers' own conduction of heat would leave a poor thermoelectric.", "The remaining notes are on the crystal's structure and ground state.", "Another structure of this formula, in space group I4_1/a, lies 11 meV per atom below the crystal.", "The ground state's bands, in r²SCAN, touch or overlap only slightly, and that functional can close a real gap."]}, "run_times": {"this_property": ["r²SCAN+SOC single point with band energies, 4 runs (24 atoms, 192 k-points): from 28 s (bands at 6 k-points) to 88 s (bands at 180 k-points) on 16 vCPUs (AMD EPYC), summing to 3.8 min.", "r²SCAN+SOC single point with band energies, 3 runs (24 atoms, 192 k-points, bands at 140 k-points): 2.3 to 4.7 min each on 16 vCPUs (Intel Xeon), summing to 9.6 min.", "BoltzTraP2, band interpolation and Boltzmann transport, 4 runs (24 atoms, 8 bands): from 22 s to 36 s (both of those: 666 irreducible k-points) on 4 vCPUs (AMD EPYC), summing to 2.0 min.", "BoltzTraP2, band interpolation and search for valleys (24 atoms, 8 bands, 252 irreducible k-points): 8 s on 4 vCPUs (AMD EPYC).", "Together these used 3.7 vCPU-hours."]}}